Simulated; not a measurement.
{"formula": "SrMg2MnSe4", "space_group": "Cmcm", "property": "relaxed structure and formation energy", "method": {"name": "r²SCAN", "program": "dft", "known_error": "On compounds other than oxides and halides in our tests, it missed measured formation enthalpies by 0.06 eV per atom and volumes by 1.6% on average. Its competing phases and elements may have used any of our builds. Put on one zero, their energies agreed within 0.13 meV per atom in nine of ten, but about one magnetic run in fifty ended in another state."}, "notes": ["A learned potential took the relaxation's first steps, and DFT finished it. No distortion of lower symmetry was looked for, except any that an order of spins or orbitals brings, so the crystal may be unstable against one.", "The hull is built from a list of measured and predicted phases of these elements, in the same method. Most of those were relaxed by a learned potential and then loosely by DFT, which in a few left the potential's cell as it was.", "In our tests the cohesive energies of 22 transition metals missed by 0.4 eV per atom on average, and a compound carries its elements' errors in proportion.", "A label such as Se1 counts that element's sites, in the structure's order.", "Our list of phases has no other structure of this formula, so none was compared.", "Its gap is called direct or indirect in the zone of the magnetic cell, which is twice as large as the crystal's primitive cell and folds its bands.", "r²SCAN can choose the wrong magnetic order, or give one to a crystal that really has none."], "caution": "Some of these results are doubtful; see the notes after them.", "values": {"formation_energy_eV_per_atom": -1.474, "energy_above_hull_meV_per_atom": 92, "cohesive_energy_eV_per_atom": 3.79, "band_gap_eV": 2.11, "gap_is_direct": false, "least_direct_gap_eV": 2.26, "density_g_per_cm3": 4.45, "volume_Å3_per_atom": 23.66, "magnetic_order": "antiferromagnetic", "kind_of_order_is_decided_in_this_method": true, "net_moment_μB_per_formula_unit": 0.0, "dimensions_of_bonding": 3, "is_polar": false, "nearest_neighbours_Å": {"Mn–Se": 2.45, "Mg–Se": 2.7, "Sr–Se": 3.08}, "neighbours": {"Sr": "8 Se (2 at 3.08, 4 at 3.17 and 2 at 3.88 Å) and 3 Mn (2 at 3.64 and 1 at 3.74 Å) [1 more Se at 4.43 Å]", "Mg": "6 Se at 2.70 to 2.99 Å [MgSe₆ octahedron, uneven bonds, angles 83 to 98°]", "Mn": "4 Se (2 at 2.45 and 2 at 2.46 Å) [MnSe₄ tetrahedron, angles 104 to 111°]", "Se1": "4 Mg at 2.72 Å and 2 Sr at 3.88 Å", "Se2": "2 Mn at 2.45 Å (110° apart), 2 Mg at 2.99 Å and 2 Sr at 3.08 Å", "Se3": "1 Mn at 2.46 Å, 3 Mg (1 at 2.70 and 2 at 2.86 Å) and 2 Sr at 3.17 Å"}, "shortest_distances_of_other_pairs_Å": {"Mg–Mn": 3.45, "Mg–Mg": 3.66}, "lowest_mixture_of_other_formulas": [{"formula": "MgSe", "space_group": "P6_3mc", "share_of_atoms": 0.5, "formation_energy_eV_per_atom": -1.473, "structure_is_from": "the Materials Project"}, {"formula": "MnSe", "space_group": "F-43m", "share_of_atoms": 0.25, "formation_energy_eV_per_atom": -0.94, "structure_is_from": "the Materials Project"}, {"formula": "SrSe", "space_group": "Fm-3m", "share_of_atoms": 0.25, "formation_energy_eV_per_atom": -2.376, "structure_is_from": "the Materials Project"}], "energy_above_that_mixture_meV_per_atom": 92}, "structure": {"cell": {"a": 4.023, "b": 13.53, "c": 13.909}, "sites": [["Sr", "4c", 0, 0.1265, 0.25], ["Mg", "8f", 0, 0.3747, 0.0497], ["Mn", "4c", 0, 0.8504, 0.25], ["Se", "4a", 0, 0, 0], ["Se", "4c", 0, 0.4543, 0.25], ["Se", "8f", 0, 0.2621, 0.611]], "relaxed_in": "r²SCAN", "before_relaxation": {"source": "a calculated one from the Alexandria database", "space_group": "Cmcm", "cell": {"a": 4.06, "b": 13.615, "c": 13.887}, "sites": [["Sr", "4c", 0, 0.1256, 0.25], ["Mg", "8f", 0, 0.3758, 0.0526], ["Mn", "4c", 0, 0.8478, 0.25], ["Se", "4a", 0, 0, 0], ["Se", "4c", 0, 0.4538, 0.25], ["Se", "8f", 0, 0.263, 0.6103]]}}, "notes_on_the_results": {"notes": ["In a separate calculation of its elastic constants at 0 K, a strain lowered the structure's energy, so it came out mechanically unstable. These values are for it undistorted.", "Through its 8 Se, Sr shares faces with 2 Sr, edges with 10 Mg and 3 Mn, and corners with 2 Sr, 4 Mg and 2 Mn. Through its 6 Se, Mg shares edges with 5 Sr, 5 Mg and 2 Mn, and corners with 2 Sr, 3 Mg (Mg–Se–Mg 138 to 180°) and 1 Mn. Through its 4 Se, Mn shares edges with 3 Sr and 4 Mg, and corners with 2 Sr, 2 Mg and 2 Mn (Mn–Se–Mn 110°).", "The formation energy is relative to fcc Sr (ferromagnetic in r²SCAN, unlike the real metal; the moments lower that metal by about 8 meV per Sr atom), hcp Mg, antiferromagnetic δ-Mn (lower in r²SCAN than its usual form) and trigonal Se.", "The MgSe in the mixture lies 11 meV per atom below a measured form, which is in space group Fm-3m (COD 9008673).", "The MnSe in the mixture lies 40 meV per atom below its usual form, which is in space group Fm-3m (COD 1541251).", "Without a U, the gap in r²SCAN of a compound with moments on an open d shell can be several times too narrow."]}, "run_times": {"relaxation_and_ground_state": ["The learned potential PET-OMat, first guess at the structure, which DFT may not use (16 atoms): 10 s on 4 vCPUs (AMD EPYC).", "r²SCAN single point, 6 runs (spin-polarised): from 19 s (16 atoms, 48 k-points, light settings) to 37 s (32 atoms, 12 k-points, light settings) on 4 vCPUs (AMD EPYC), summing to 2.7 min.", "r²SCAN single point, 5 runs (spin-polarised): from 13 s (32 atoms, 12 k-points, light settings) to 32 s (32 atoms, 48 k-points) on 16 vCPUs (AMD EPYC), summing to 94 s.", "r²SCAN relaxation, 2 runs (spin-polarised): 16 s (16 atoms, 24 k-points, 6 steps) and 27 s (32 atoms, 12 k-points, 5 steps) on 16 vCPUs (AMD EPYC).", "r²SCAN single point with band energies, 3 runs (32 atoms, 48 k-points, spin-polarised): from 51 s (bands at 14 k-points) to 2.4 min (bands at 81 k-points) on 16 vCPUs (AMD EPYC), summing to 4.6 min.", "Together these used 2.0 vCPU-hours."]}}